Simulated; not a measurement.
{"property": "core-level binding energies and their shifts (XPS)", "surface": "hydroxylated monoclinic ZrO₂(001), with 7.5 bridging OH per nm²", "species": "What this step leaves on the surface.", "step": "Later ligand exchange, on hydroxylated monoclinic ZrO₂(001), with 7.5 bridging OH per nm²: first HfCp(NMe₂)₃ binds at O–H and loses NMe₂ as HNMe₂; and in this step the grafted group loses NMe₂ as HNMe₂ to another O–H", "equation": "O–H* + O–Hf(C₅H₅)(NMe₂)₂* → (O)₂Hf(C₅H₅)(NMe₂)* + HNMe₂", "notation": "A star marks what is bound to the surface. The atoms before a grafted atom count the surface's hydrogens that its ligands have taken, and it may be bonded to more. Cp is cyclopentadienyl and NMe₂ is dimethylamido.", "molecules": ["HfCp(NMe₂)₃, (cyclopentadienyl)tris(dimethylamido)hafnium", "HNMe₂, dimethylamine"], "structure_from": "r²SCAN+rVV10 in our DFT code relaxed it, after a search with a learned potential. In that functional the step's energy is +0.07 eV, where a negative one is downhill. That doesn't show that the step occurs, and the product may have lower forms.", "series": ["Core levels after a step on several surfaces: first HfCp(NMe₂)₃ binds at X–H and loses NMe₂ as HNMe₂; and in this step the grafted group loses NMe₂ as HNMe₂ to another X–H, changing the surface", "Core levels after a step on hydroxylated monoclinic ZrO₂(001), with 7.5 bridging OH per nm²: first M(C₅H₅)(NMe₂)₃ binds at O–H and loses NMe₂ as HNMe₂; and in this step the grafted group loses NMe₂ as HNMe₂ to another O–H, changing the central atom M", "Core levels after a step on hydroxylated monoclinic ZrO₂(001), with 7.5 bridging OH per nm²: first a precursor of Hf binds at O–H and loses NMe₂ as HNMe₂; and in this step the grafted group loses NMe₂ as HNMe₂ to another O–H, changing the rest of the precursor", "Core levels after a step on hydroxylated monoclinic ZrO₂(001), with 7.5 bridging OH per nm²: HfCp(NMe₂)₃ loses one NMe₂ after another, the first as it arrives from the gas, changing the number of ligands already lost"], "slab": "The slab was cut from the bulk crystal, with 4 trilayers, of which the lowest is held. Water was split on it, at places that were sought with the learned potential PET-MAD and ranked in r²SCAN+rVV10. Its back has the same ending, which is held too. Here its cell has 72 O, 32 Zr, 25 H, Hf, 7 C and N in all, on 1.07 nm², which makes 0.93 of the added species per nm².", "definition": "A binding energy is the energy that takes one electron out of that atom's core shell, with the other electrons relaxed and the nuclei held, as in the main line of an X-ray photoelectron spectrum (XPS). It counts from the clean face's vacuum level, with the substrate's own lines held where they are on the clean face, as spectra are aligned in practice. A measured spectrum counts from the sample's Fermi level, and so lies several eV lower, so it's the distances between the lines here, the substrate's included, that compare with one. A shift is this line less the other, so that a positive one is a higher binding energy. Its initial-state part is the change in the depth of the shell's Kohn–Sham level without a hole, and its final-state part is the rest, which is negative where the hole is better screened. Satellites, multiplets and vibrations are left out.", "method": "Plane-wave PAW DFT in VASP 6.6.1, in r²SCAN, HSE06 and PBEsol, all on that one structure, with a cutoff of 450 eV, real-space projectors, Gaussian smearing of 0.05 eV, the Γ point, and the Coulomb kernel cut off across the vacuum. The PAW files are O, Zr_sv, H, Hf_sv_GW, C and N_GW. Each energy is the difference of two self-consistent total energies, with and without the hole (ΔSCF). The hole is spherical and has no spin, and the rest of the core is frozen. The runs have no spin. The electron leaves the slab. Our own classical correction turns the thin slab, with a hole in every cell, into a thick solid with one hole. It treats the hole as a charge in a layered dielectric (after Komsa and Pasquarello, Phys. Rev. Lett. 110, 095505, 2013), whose permittivity is the slab's own answer to a field in r²SCAN. With a hole the bands' fillings are held, with few or no empty bands, so VASP's warnings of too few bands and of their order are expected. The energy is minimised until a step gains under 3 meV, or for at most 16 steps (twice, if those still gain over 30), in PBEsol from the ground state's orbitals, and then in each other functional from the last one's. That aims at the state which grows out of the ground state, though where the hole pulls an empty level down, electrons can drift into it. Charges are Bader's, from critic2, and count the hole's own. They're only a rough guide to a shift, since a hole makes its atom's basin swell, and the border between two atoms of one element moves easily. So a species' gain of Bader electrons overstates what the hole draws from the slab, most of all where its atom is bonded to the surface. A bond here is a distance within about 0.4 Å of the sum of two covalent radii.", "scale": "The calculation gives only differences, so each functional is made to match one measured line of each element, which no shift depends on: Hf 4f7/2 at 14.2 eV from the Fermi level in hafnium (as given by the X-Ray Data Booklet), with HSE06 made to match r²SCAN on HfCl4 gas instead; N 1s at 405.52 eV in NH3 gas (as given by Jana and Herbert, 2023); C 1s at 290.84 eV in CH4 gas (as given by Wang and Chong, 2025); Zr 3d5/2 at 178.8 eV from the Fermi level in zirconium (as given by the X-Ray Data Booklet), with HSE06 made to match r²SCAN on ZrCl4 gas instead; O 1s at 539.9 eV in H2O gas (as given by Ozaki et al., 2016). ", "known_errors": "Our lab check was on OH, water and small molecules on oxides, half of them on TiO₂. r²SCAN missed 14 measured shifts between two lines of one element in one sample by 0.30 eV on average, or 11% of their mean size (HSE06 by 0.31 eV and PBEsol by 0.29 eV), and by 1.1 at most, and had the right sign in 14 of the 14 of 0.2 eV or more. It missed 4 distances between lines of unlike elements by 0.34 eV on average, or 0.16% (HSE06 by 0.26 eV and PBEsol by 0.53 eV), and by 0.5 at most. That met our own marks. It had no case like this one, with such a species on this sort of substrate, so these values' errors may be larger. A transition metal's own line in a compound is less sure: r²SCAN missed 6 measured shifts of Ti, Cr, Fe and Co between gases by 0.45 eV on average, or 18% (HSE06 by 0.30 eV). The scale of Hf and Zr is set in a metallic crystal, and carries over to other materials less well. On such scales r²SCAN's binding energies of gases were off from measurements by -0.1 to +0.1 eV for Sn, -1.2 to -0.3 eV for Ti, -1.1 to -0.3 eV for Cr, +0.3 to +0.4 eV for Fe and +0.2 to +0.9 eV for Co (at most 0.3%), and no other element was tested. A distance between such a line and another element's has that error too, and shifts between like compounds should be surer. On the molecules by which we chose the PAW files, r²SCAN's shifts differed on average from those of all-electron PySCF, whose whole core relaxes, by 0.04 eV for Hf (2%; 3 molecules; 0.25 eV in the final-state part alone), 0.04 eV for N (1%; 8 molecules; 0.02 eV in the final-state part alone), 0.05 eV for C (1%; 10 molecules; 0.03 eV in the final-state part alone), 0.05 eV for Zr (2%; 4 molecules; 0.05 eV in the final-state part alone) and 0.03 eV for O (2%; 8 molecules; 0.05 eV in the final-state part alone). In tests on a few insulators and semiconductors, a line moved by 0.03 eV on average and 0.16 at most with the holes twice as far apart, at the same coverage (21 holes, in PBEsol); by 0.03 eV on average and 0.10 at most with a thicker slab (9 holes, in PBEsol); by 0.01 eV on average and 0.08 at most with a finer k-mesh (15 holes, in PBEsol); by 0.03 eV on average and 0.13 at most with a cutoff of 600 eV and exact projectors (9 holes, in r²SCAN). Between our thin slabs of one compound, the distance of the substrate's own lines from each other varies by up to about 0.4 eV (0.7 in SrTiO₃). No shift of a surface species from a free molecule was checked against measurements, and such a one also has the error of the face's vacuum level. The lines are for this coverage, and include the field of the species in the other cells. In three PBEsol tests outside metals, a quarter of the coverage moved a line by 0.14 to 0.37 eV, or 14 to 27% of the species' change to the vacuum level. A line also depends on its structure: bonds 0.02 Å shorter moved one molecule's Hf 4f by 0.22 eV.", "substrate": {"about": "Its own lines are of a hole on one atom near the clean slab's middle, which is only 5 Å under its outermost atoms, moved by their initial-state shifts to the mean of that element's atoms there.", "binding_energy_eV": {"Zr 3d5/2": {"r²SCAN": 186.62, "HSE06": 186.68, "PBEsol": 186.25}, "O 1s": {"r²SCAN": 535.02, "HSE06": 535.05, "PBEsol": 535.13}}, "standard_deviation_of_those_atoms'_levels_in_r²SCAN_eV": {"Zr": 0.03, "O": 0.14}, "electronic_permittivity_in_the_slab's_middle_in_r²SCAN": 4.6, "change_of_the_vacuum_level_from_the_clean_face's_in_r²SCAN_eV": -0.42}, "lines": [{"line": "Hf 4f7/2", "atom": "Hf1", "which_is": "Hf in C7H11HfN, bonded to N and 5 C, and to 3 O of the surface", "atoms_like_it_with_itself": 1, "bond_lengths_ang": {"N": [2.23], "C": [2.52, 2.53, 2.57, 2.57, 2.6], "surface O": [2.0, 2.04, 2.06]}, "height_over_the_clean_face's_outermost_heavy_atom_ang": 1.0, "binding_energy_eV": {"r²SCAN": 21.21, "HSE06": 21.18, "PBEsol": 20.89}, "shifts": [{"from": "free HfCp(NMe2)3's Hf bonded to 3 N and 5 C", "eV": {"r²SCAN": 0.77, "HSE06": 0.79, "PBEsol": 0.72}, "initial-state_part_in_r²SCAN_eV": 1.59, "final-state_part_in_r²SCAN_eV": -0.82}], "in_r²SCAN": {"bader_charge_without_and_with_the_hole_e": [2.44, 2.48], "species'_gain_of_bader_electrons_with_the_hole": 0.47, "correction_for_the_hole's_images_already_included_eV": 3.36}}, {"line": "N 1s", "atom": "N2", "which_is": "N in C7H11HfN, bonded to 2 C and Hf, and to Zr of the surface", "atoms_like_it_with_itself": 1, "bond_lengths_ang": {"C": [1.46, 1.47], "Hf": [2.23], "surface Zr": [2.45]}, "height_over_the_clean_face's_outermost_heavy_atom_ang": 1.3, "binding_energy_eV": {"r²SCAN": 402.84, "HSE06": 402.95, "PBEsol": 402.98}, "shifts": [{"from": "free HfCp(NMe2)3's N bonded to 2 C and Hf (the mean of 3 such atoms, at 402.88 eV in r²SCAN, which lie from 402.71 to 402.98)", "eV": {"r²SCAN": -0.04, "HSE06": 0.08, "PBEsol": -0.1}, "initial-state_part_in_r²SCAN_eV": 0.95, "final-state_part_in_r²SCAN_eV": -0.99}], "in_r²SCAN": {"bader_charge_without_and_with_the_hole_e": [-1.3, -1.21], "species'_gain_of_bader_electrons_with_the_hole": 0.24, "correction_for_the_hole's_images_already_included_eV": 3.37}}, {"line": "C 1s", "atom": "C3", "which_is": "C in C7H11HfN, bonded to 3 H and N", "atoms_like_it_with_itself": 2, "bond_lengths_ang": {"H": [1.09, 1.1, 1.1], "N": [1.47]}, "height_over_the_clean_face's_outermost_heavy_atom_ang": 2.2, "binding_energy_eV": {"r²SCAN": 290.32, "HSE06": 290.38, "PBEsol": 290.25}, "shifts": [{"from": "free HfCp(NMe2)3's C bonded to 3 H and N", "eV": {"r²SCAN": -0.44, "HSE06": -0.38, "PBEsol": -0.48}, "initial-state_part_in_r²SCAN_eV": 0.59, "final-state_part_in_r²SCAN_eV": -1.03}], "in_r²SCAN": {"bader_charge_without_and_with_the_hole_e": [0.32, -0.8], "species'_gain_of_bader_electrons_with_the_hole": 0.17, "range_of_the_like_atoms'_initial-state_shifts_from_this_one_eV": [0.0, 0.2], "correction_for_the_hole's_images_already_included_eV": 3.48}}, {"line": "C 1s", "atom": "C4", "which_is": "C in C7H11HfN, bonded to H, 2 C and Hf", "atoms_like_it_with_itself": 5, "bond_lengths_ang": {"H": [1.08], "C": [1.41, 1.42], "Hf": [2.57]}, "height_over_the_clean_face's_outermost_heavy_atom_ang": 3.5, "binding_energy_eV": {"r²SCAN": 289.67, "HSE06": 289.81, "PBEsol": 289.7}, "shifts": [{"from": "free HfCp(NMe2)3's C bonded to H, 2 C and Hf", "eV": {"r²SCAN": -0.26, "HSE06": -0.22, "PBEsol": -0.28}, "initial-state_part_in_r²SCAN_eV": 0.62, "final-state_part_in_r²SCAN_eV": -0.88}], "in_r²SCAN": {"bader_charge_without_and_with_the_hole_e": [-0.16, -1.25], "species'_gain_of_bader_electrons_with_the_hole": 0.21, "range_of_the_like_atoms'_initial-state_shifts_from_this_one_eV": [-0.08, 0.04], "correction_for_the_hole's_images_already_included_eV": 3.62}}, {"line": "Zr 3d5/2", "atom": "Zr5", "which_is": "surface Zr bonded to 6 O, and to N of the species", "atoms_like_it_with_itself": 1, "bond_lengths_ang": {"O": [2.0, 2.09, 2.18, 2.19, 2.19, 2.41], "species N": [2.45]}, "height_over_the_clean_face's_outermost_heavy_atom_ang": -1.0, "binding_energy_eV": {"r²SCAN": 186.52, "HSE06": 186.59, "PBEsol": 186.15}, "shifts": [{"from": "the substrate's own line", "eV": {"r²SCAN": -0.09, "HSE06": -0.09, "PBEsol": -0.09}, "initial-state_part_in_r²SCAN_eV": -0.12, "final-state_part_in_r²SCAN_eV": 0.03}], "in_r²SCAN": {"bader_charge_without_and_with_the_hole_e": [2.64, 2.66], "correction_for_the_hole's_images_already_included_eV": 3.12}}, {"line": "O 1s", "atom": "O6", "which_is": "surface O bonded to 2 Zr, and to Hf of the species", "atoms_like_it_with_itself": 2, "bond_lengths_ang": {"Zr": [2.05, 2.13], "species Hf": [2.04]}, "height_over_the_clean_face's_outermost_heavy_atom_ang": -0.2, "binding_energy_eV": {"r²SCAN": 534.79, "HSE06": 534.83, "PBEsol": 534.95}, "shifts": [{"from": "the substrate's own line", "eV": {"r²SCAN": -0.23, "HSE06": -0.21, "PBEsol": -0.18}, "initial-state_part_in_r²SCAN_eV": -0.35, "final-state_part_in_r²SCAN_eV": 0.12}], "in_r²SCAN": {"bader_charge_without_and_with_the_hole_e": [-1.27, -0.79], "range_of_the_like_atoms'_initial-state_shifts_from_this_one_eV": [0.0, 0.12], "correction_for_the_hole's_images_already_included_eV": 3.19}}, {"line": "O 1s", "atom": "O7", "which_is": "surface O bonded to 2 Zr, and to Hf of the species", "atoms_like_it_with_itself": 1, "bond_lengths_ang": {"Zr": [2.14, 2.17], "species Hf": [2.0]}, "height_over_the_clean_face's_outermost_heavy_atom_ang": -0.2, "binding_energy_eV": {"r²SCAN": 535.58, "HSE06": 535.61, "PBEsol": 535.68}, "shifts": [{"from": "the substrate's own line", "eV": {"r²SCAN": 0.56, "HSE06": 0.56, "PBEsol": 0.55}, "initial-state_part_in_r²SCAN_eV": 0.39, "final-state_part_in_r²SCAN_eV": 0.17}], "in_r²SCAN": {"bader_charge_without_and_with_the_hole_e": [-1.3, -0.8], "correction_for_the_hole's_images_already_included_eV": 3.2}}], "agreement_of_the_functionals": {"shifts_whose_sign_they_agree_on": 5, "shifts_whose_sign_they_disagree_on": 0, "other_shifts_within_0.1_eV_of_zero_in_one_or_more": 2, "their_mean_span": "0.07 eV, or 19% of the shifts' mean size"}, "clean_face's_top_atoms'_binding_energies_in_r²SCAN_eV": ["O bonded to H and 2 Zr, 0.0 Å deep: 536.23", "Zr bonded to 6 O, 1.2 Å deep: 186.58", "Zr bonded to 7 O, 1.5 Å deep: 186.75", "O bonded to 2 Zr, 0.3 Å deep: 534.55", "O bonded to 3 Zr, 1.8 Å deep: 534.93", "O bonded to 4 Zr, 2.6 Å deep: 535.42", "O bonded to H and 2 Zr, 0.7 Å deep: 536.41"], "structure": {"about": "In Å, with z along the outward normal. The atoms with lines are numbered, and the rest of the species and the slab's nearest atoms follow.", "cell_ang": [[10.255, 0.0, 0.0], [0.0, 10.464, 0.0], [0.0, 0.0, 26.0]], "atoms": ["Hf1 0.00 0.00 0.00", "N2 -2.01 0.91 0.30", "C3 -2.82 0.16 1.28", "C4 0.13 0.47 2.52", "Zr5 -2.88 0.38 -1.94", "O6 1.30 -1.11 -1.12", "O7 0.81 1.45 -1.12", "C 0.11 -0.94 2.34", "C 1.31 -1.31 1.71", "C 2.08 -0.14 1.50", "C 1.35 0.96 2.01", "H -0.69 -1.60 2.65", "H 1.58 -2.31 1.39", "H 3.04 -0.11 1.01", "H 1.66 1.99 1.98", "H -0.63 1.06 3.00", "C -2.03 2.30 0.73", "H -3.89 0.36 1.13", "H -2.67 -0.92 1.19", "H -2.55 0.45 2.30", "H -1.57 2.97 0.00", "H -1.49 2.45 1.68", "H -3.06 2.62 0.94", "H -3.32 3.44 -0.48", "O -4.45 1.42 -1.26", "Zr 2.22 0.32 -2.27", "O -1.18 -0.90 -1.42", "O -1.63 1.89 -2.66", "H -3.39 -1.94 -0.53", "Zr 0.10 -2.27 -2.45", "Zr 0.08 2.99 -2.47", "O -3.92 -1.24 -0.91", "O -3.49 -1.06 -3.47", "H 2.01 3.39 -0.67", "O -1.09 4.61 -1.63", "O -3.96 1.48 -3.79", "O 1.65 -1.09 -3.63", "O -3.81 4.04 -1.04", "O 1.36 4.01 -1.00", "O 1.11 1.46 -3.78", "O 0.78 -3.80 -1.29", "H 4.68 0.14 -1.43", "H -0.46 5.27 -1.25", "O 4.05 -0.55 -1.79", "O -6.88 2.00 -2.70", "Zr -5.05 2.93 -2.46", "O 3.45 -3.28 -2.73"]}, "run_times": ["the ground state of a slab in VASP, in PBEsol and then r²SCAN and then HSE06, with its answer to a field (138 atoms): 2,092 s on 16 vCPUs (AMD EPYC).", "a core hole of a slab in VASP, in PBEsol and then r²SCAN and then HSE06, 7 runs (138 atoms): 1,348 to 2,123 s each on 16 vCPUs (AMD EPYC, Intel Xeon)."]}